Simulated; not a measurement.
{"formula": "Ca3PtAu2", "space_group": "Cmmm", "property": "electric field gradients and quadrupole couplings", "method": {"name": "r²SCAN", "program": "dft", "known_error": "In our tests on 74 crystals, 83 quadrupole couplings of various elements lay typically 10% from the measured ones, and within 25% four times in five, though small ones can be far off."}, "notes": ["Spin–orbit coupling is left out, which can move the gradients at and beside Pt and Au. In our tests it moved some heavy elements' by next to nothing, and Bi's in Bi₂Se₃ by over half."], "caution": "Some of these results are doubtful; see the notes after them.", "values": {"sites": null}, "structure": {"cell": {"a": 5.019, "b": 15.064, "c": 7.161}, "sites": [["Ca", "4k", 0, 0, 0.244], ["Ca", "8n", 0, 0.3304, 0.2401], ["Pt", "4i", 0, 0.1647, 0], ["Au", "2b", 0.5, 0, 0], ["Au", "2c", 0.5, 0, 0.5], ["Au", "4j", 0, 0.1661, 0.5]], "relaxed_in": "r²SCAN", "starting_structure": "a calculated one from the Alexandria database"}, "ground_state": {"method": "r²SCAN", "program": "dft", "energy_above_hull_meV_per_atom": 40, "magnetic_order": "none"}, "notes_on_the_results": {"notes": ["The gradients are for atoms at rest. Vzz is the tensor's principal value of largest size, in 10²¹ V/m², and η its asymmetry. C_Q is the size of eQVzz/h, for ¹⁹⁷Au, which has spin 3/2 and Q = +547 mb (Stone, IAEA, INDC(NDS)-0833, 2021). A site's number counts its element's sites in the structure's order. None is given as a value, since a gradient at Au didn't settle.", "The gradient at Au1 didn't settle, since its Vzz of about −1.38 changes by 2.43 on a coarser mesh of k-points.", "The gradient at Au2 didn't settle, since its Vzz of about −1.31 changes by 2.47 on a coarser mesh of k-points.", "The gradient at Au3 didn't settle, since its Vzz of about +1.47 changes by 1.70 on a coarser mesh of k-points.", "Vzz at other sites: Ca1 +0.41 (with η = 0.94, so of unsure sign), Ca2 +0.34, Pt −0.36 (with η = 0.96, so of unsure sign). Vzz at Ca and Pt is unsure, since it changes much with the k-points.", "At another element's site that isn't called unsure, a coarser mesh of k-points may change the gradient by up to a quarter, or by 0.04 × 10²¹ V/m² where it is small."]}, "run_times": {"this_property": ["r²SCAN single point with electric field gradients (12 atoms, 648 k-points, 800 eV cutoff): 81 s on 16 vCPUs (AMD EPYC).", "r²SCAN single point with electric field gradients (12 atoms, 320 k-points, 800 eV cutoff): 80 s on 4 vCPUs (AMD EPYC).", "Together these used 27 vCPU-minutes."]}}